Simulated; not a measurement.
{"formula": "Ca2Ag2F7", "space_group": "C2/m", "property": "dielectric response", "method": {"name": "PBEsol+U (U = 5 eV on Ag) perturbation theory, at 0 K", "program": "dft", "known_error": "In our tests of PBEsol on magnetic insulators, nearly all with a U, the electronic permittivity was typically 17% above the measured one (17 crystals, whose mean errors ran from 5 to 40%), and the static one typically 15% off, mostly too high, and at worst by about 43% (19, many measured at room temperature), but no tested crystal had a moment on a 4d or 5d metal."}, "notes": ["HSE06, or a U, can also open a gap in a crystal that is really a metal, and an insulator's response then doesn't apply to it.", "The remaining notes are on the crystal's structure and ground state.", "Without a U, r²SCAN can turn an insulating oxide or halide with moments into a metal.", "r²SCAN can give a metal moments that are too large, or that the real one lacks, and can choose the wrong order."], "caution": "Some of these results are doubtful; see the notes after them.", "values": {"static_permittivity": null, "electronic_permittivity": null, "ionic_permittivity": null, "refractive_index": null, "principal_refractive_indices": null, "birefringence": null, "reflectance_below_the_gap": null, "electronic_polarisability_Å3_per_formula_unit": null, "static_permittivity_tensor": null, "electronic_permittivity_tensor": null, "born_charges_e": null, "infrared_active_frequencies_cm-1": null, "permittivity_that_each_adds": null, "other_optical_frequencies_cm-1": null, "highest_polar_longitudinal_frequency_cm-1": null}, "structure": {"cell": {"a": 8.106, "b": 7.384, "c": 5.498, "beta": 96.14}, "sites": [["Ag", "4g", 0, 0.2412, 0], ["Ca", "4i", 0.274, 0, 0.5033], ["F", "2c", 0, 0, 0.5], ["F", "4i", 0.4788, 0, 0.254], ["F", "8j", 0.2221, 0.2449, 0.2431]], "relaxed_in": "r²SCAN", "starting_structure": "a calculated one from the Alexandria database"}, "ground_state": {"method": "r²SCAN", "program": "dft", "energy_above_hull_meV_per_atom": 107, "magnetic_order": "ferromagnetic", "kind_of_order_is_decided_in_this_method": false}, "notes_on_the_results": {"notes": ["No permittivity is given. In r²SCAN the gap is under 0.3 eV, so the crystal was relaxed again in PBEsol+U, with a U of 5 eV on Ag. These results are for that crystal, and the structure that is given is the one from which it began. The new cell is 1.1% larger. In PBEsol+U the crystal has no gap, so it screens a steady field completely.", "The crystal has no gap in r²SCAN, and a separate run found one of 0.25 eV in HSE06.", "The remaining notes are on the crystal's structure and ground state.", "The magnetic order is undecided, since the lowest states are too close to rank with confidence."]}, "run_times": {"this_property": ["PBEsol+U single point, 4 runs (11 atoms, spin-polarised): from 8 s (32 k-points, light settings) to 13 s (54 k-points) on 4 vCPUs (Intel Xeon), summing to 42 s.", "PBEsol+U single point (11 atoms, 540 k-points, spin-polarised): 17 s on 16 vCPUs (Intel Xeon).", "PBEsol+U search for the lowest filling of the orbitals, 2 runs (11 atoms, 18 k-points, spin-polarised, light settings): 7 to 48 s each on 4 vCPUs (Intel Xeon).", "PBEsol+U relaxation (11 atoms, 250 k-points, spin-polarised, 6 steps): 26 s on 16 vCPUs (Intel Xeon).", "PBEsol+U single point with band energies, 2 runs (11 atoms, 540 k-points, spin-polarised): 19 s (bands at 15 k-points) and 54 s (bands at 375 k-points) on 16 vCPUs (Intel Xeon).", "Together these used 37 vCPU-minutes."]}}